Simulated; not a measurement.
{"formula": "Nb7S12", "space_group": "C2/m", "property": "surface energy and work function", "of": {"face": "(0 0 1)", "termination": "3 S, with 3 Nb at 1.55 Å beneath it as cut"}, "method": {"name": "r²SCAN+rVV10 on a slab", "program": "dft", "known_error": "In our r²SCAN tests on four faces of Fe and Ni, work functions were 0.25 to 1.0 eV too low, and Fe's mean surface energy matched measurement; other magnets' are untested."}, "notes": ["The slab was started in the crystal's magnetic order, and no other was tried at the face.", "The surface stress is rough: in our test on one face of a metal, it went from 0.8 to 1.9 N/m with the mesh and the thickness.", "Layers, chains or molecules can stay where the learned potential left them, with forces under the limit, so the outer atoms' moves are unsure.", "The moments are sizes, for each element's outermost atoms, however deep those lie. Each is within a sphere whose radius is about 0.4 of its atom's shortest bond, so a change in that bond at the face changes the value by that alone.", "The cut breaks no bond between nearest neighbours.", "The slab is bare and stoichiometric. A learned potential (PET-OMat) chose its cut and starting positions, from which r²SCAN+rVV10 relaxed it. A reconstruction may have been missed, and no other thickness was tried.", "The remaining notes are on the crystal's structure and ground state.", "r²SCAN+rVV10 can give a metal moments that are too large, or that the real one lacks, and can choose the wrong order."], "caution": "The crystal's structure or ground state is in some doubt; see the notes after the results.", "structure": {"cell": {"a": 5.77, "b": 9.993, "c": 12.564, "beta": 98.79}, "sites": [["Nb", "2a", 0, 0, 0], ["Nb", "4i", 0.0848, 0, 0.255], ["Nb", "8j", 0.0845, 0.3333, 0.2535], ["S", "4i", 0.2082, 0, 0.6215], ["S", "4i", 0.2923, 0, 0.8744], ["S", "8j", 0.209, 0.167, 0.1256], ["S", "8j", 0.2067, 0.3329, 0.6216]], "relaxed_in": "r²SCAN+rVV10", "starting_structure": "a guess, made by putting other elements into another crystal's structure, and relaxing or resizing it with learned potentials", "slab": {"atoms": 38, "thickness_A": 24.8, "surface_cell": {"a": 5.77, "b": 5.77, "gamma": 120.0}}}, "values": {"surface_energy_J_per_m2": 0.21, "cleavage_energy_meV_per_A2": 26.4, "work_function_eV": 6.18, "tensile_surface_stress_averaged_over_directions_N_per_m": -0.1, "outer_atoms_move_out_from_slab_middle_A": {"S": 0.0}, "moment_within_spheres_of_topmost_atoms_μB": {"Nb": 0.02}, "their_moment_within_spheres_in_the_crystal_μB": {"Nb": 0.03}}, "ground_state": {"method": "r²SCAN+rVV10", "program": "dft", "energy_above_hull_meV_per_atom": 18, "magnetic_order": "antiferromagnetic", "kind_of_order_is_decided_in_this_method": false}, "notes_on_the_results": {"notes": ["The remaining notes are on the crystal's structure and ground state.", "The magnetic order is undecided, since the lowest states are too close to rank with confidence."]}, "run_times": {"this_property": ["The learned potential PET-OMat, first guess at the structure, which DFT may not use (38 atoms): 12 s on 4 vCPUs (AMD EPYC).", "The learned potential PET-OMat, screening and relaxations of candidate slabs, 2 runs: 61 s (at most 96 atoms, 1 face) and 8.0 min (at most 163 atoms, 13 faces) on 16 vCPUs (AMD EPYC).", "r²SCAN+rVV10 relaxation in a fixed cell (38 atoms, 49 k-points, spin-polarised, cell with vacuum, 3 steps): 75 s on 16 vCPUs (AMD EPYC).", "r²SCAN+rVV10 single point, 2 runs (38 atoms, spin-polarised): 94 s (300 k-points) and 2.0 min (100 k-points, cell with vacuum) on 16 vCPUs (AMD EPYC).", "Together these used 3.7 vCPU-hours."]}}